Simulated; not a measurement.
{"formula": "CuMg14ZnO16", "space_group": "Pmmm", "property": "relaxed structure and formation energy", "method": {"name": "r²SCAN+U (U = 3 eV on Cu)", "program": "dft", "known_error": "On oxides, oxysalts and halides of mono- and divalent Cu in our tests, each left out of the fit of its elements' energies, it missed measured formation enthalpies by 0.02 eV per atom on average. Its competing phases and elements may have used any of our builds. Put on one zero, their energies agreed within 0.13 meV per atom in nine of ten, but about one magnetic run in fifty ended in another state."}, "notes": ["A learned potential took the relaxation's first steps, and DFT finished it. No distortion of lower symmetry was looked for, except any that an order of spins or orbitals brings, so the crystal may be unstable against one.", "The hull is built from a list of measured and predicted phases of these elements, in the same method. Most of those were relaxed by a learned potential and then loosely by DFT, which in a few left the potential's cell as it was.", "The energies of the metals with a U, and of O₂, F₂ and Cl₂, each have a shift that is fitted to measured formation enthalpies.", "A label such as Mg1 counts that element's sites, in the structure's order.", "The relaxed crystal is itself among the listed phases, one from the Materials Project.", "In our tests on ten oxides and oxychlorides of divalent Cu, the gap in r²SCAN with a U missed measured ones by 0.4 eV on average, and was from 1.0 too narrow to 0.4 too wide.", "r²SCAN+U can choose the wrong magnetic order, or give one to a crystal that really has none."], "caution": "Some of these results are doubtful; see the notes after them.", "values": {"formation_energy_eV_per_atom": -2.807, "energy_above_hull_meV_per_atom": 16, "band_gap_eV": 1.47, "density_g_per_cm3": 4.03, "volume_Å3_per_atom": 9.33, "magnetic_order": "antiferromagnetic", "kind_of_order_is_decided_in_this_method": true, "net_moment_μB_per_formula_unit": 0.0, "dimensions_of_bonding": 3, "is_polar": false, "nearest_neighbours_Å": {"Cu–O": 2.02, "Mg–O": 2.03, "Zn–O": 2.1}, "neighbours": {"Cu": "6 O (2 at 2.02, 2 at 2.10 and 2 at 2.21 Å) [CuO₆ octahedron]", "Mg1, Mg2, Mg3, Mg5, Mg6 and Mg7": "6 O at 2.03 to 2.13 Å [MgO₆ octahedron]", "Mg4": "6 O (2 at 2.09, 2 at 2.10 and 2 at 2.13 Å) [MgO₆ octahedron]", "Zn": "6 O (2 at 2.10, 2 at 2.12 and 2 at 2.17 Å) [ZnO₆ octahedron]", "O1": "4 Mg (2 at 2.07 and 2 at 2.13 Å) and 2 Cu at 2.10 Å", "O2, O4, O6 and O9": "6 Mg at 2.07 to 2.13 Å", "O3": "2 Zn at 2.10 Å and 4 Mg at 2.12 Å", "O5": "1 Cu at 2.02 Å, 4 Mg (2 at 2.10 and 2 at 2.13 Å) and 1 Zn at 2.17 Å", "O7": "5 Mg (1 at 2.03, 2 at 2.07 and 2 at 2.10 Å) and 1 Cu at 2.21 Å", "O8": "5 Mg (2 at 2.10, 2 at 2.11 and 1 at 2.13 Å) and 1 Zn at 2.12 Å"}, "shortest_distances_of_other_pairs_Å": {"Cu–Mg": 2.95, "Mg–Mg": 2.95, "Mg–Zn": 2.98}, "lowest_mixture_of_other_formulas": [{"formula": "MgO", "space_group": "Fm-3m", "share_of_atoms": 0.875, "formation_energy_eV_per_atom": -3.047, "structure_is_from": "the Materials Project"}, {"formula": "CuO", "space_group": "C2/c", "share_of_atoms": 0.062, "formation_energy_eV_per_atom": -0.813, "structure_is_from": "the Materials Project"}, {"formula": "ZnO", "space_group": "P6_3mc", "share_of_atoms": 0.062, "formation_energy_eV_per_atom": -1.71, "structure_is_from": "the Materials Project"}], "energy_above_that_mixture_meV_per_atom": 16}, "structure": {"cell": {"a": 4.203, "b": 8.371, "c": 8.485}, "sites": [["Cu", "1a", 0, 0, 0], ["Mg", "1c", 0, 0, 0.5], ["Mg", "1g", 0, 0.5, 0.5], ["Mg", "2o", 0.5, 0.2473, 0], ["Mg", "2p", 0.5, 0.2498, 0.5], ["Mg", "2s", 0.5, 0, 0.2508], ["Mg", "2t", 0.5, 0.5, 0.2496], ["Mg", "4u", 0, 0.2475, 0.2507], ["Zn", "1e", 0, 0.5, 0], ["O", "1b", 0.5, 0, 0], ["O", "1d", 0.5, 0, 0.5], ["O", "1f", 0.5, 0.5, 0], ["O", "1h", 0.5, 0.5, 0.5], ["O", "2m", 0, 0.2413, 0], ["O", "2n", 0, 0.2525, 0.5], ["O", "2q", 0, 0, 0.2607], ["O", "2r", 0, 0.5, 0.2495], ["O", "4v", 0.5, 0.2504, 0.2487]], "relaxed_in": "r²SCAN+U (U = 3 eV on Cu)", "before_relaxation": {"source": "a calculated one from the Materials Project", "space_group": "Pmmm", "cell": {"a": 4.251, "b": 8.529, "c": 8.54}, "sites": [["Cu", "1a", 0, 0, 0], ["Mg", "1c", 0, 0, 0.5], ["Mg", "1g", 0, 0.5, 0.5], ["Mg", "2o", 0.5, 0.2493, 0], ["Mg", "2p", 0.5, 0.25, 0.5], ["Mg", "2s", 0.5, 0, 0.2491], ["Mg", "2t", 0.5, 0.5, 0.2498], ["Mg", "4u", 0, 0.2494, 0.2492], ["Zn", "1e", 0, 0.5, 0], ["O", "1b", 0.5, 0, 0], ["O", "1d", 0.5, 0, 0.5], ["O", "1f", 0.5, 0.5, 0], ["O", "1h", 0.5, 0.5, 0.5], ["O", "2m", 0, 0.2511, 0], ["O", "2n", 0, 0.2499, 0.5], ["O", "2q", 0, 0, 0.2536], ["O", "2r", 0, 0.5, 0.2534], ["O", "4v", 0.5, 0.2499, 0.2491]]}}, "notes_on_the_results": {"notes": ["Through its 6 O, Cu shares edges with 12 Mg, and corners with 2 Cu (Cu–O–Cu 180°), 2 Mg and 2 Zn. Through its 6 O, each Mg shares edges with 0 to 2 Cu, 8 to 12 Mg and 0 to 2 Zn, and corners with 0 to 2 Cu, 4 to 6 Mg (Mg–O–Mg 175 to 180°) and 0 to 2 Zn. Through its 6 O, Zn shares edges with 12 Mg, and corners with 2 Cu, 2 Mg and 2 Zn (Zn–O–Zn 180°).", "The formation energy is relative to Cu's fitted energy, hcp Mg, hcp Zn and O₂'s fitted energy.", "No other structure of this formula was found to lie lower.", "Occupations of the d shells' natural orbitals, out of 1 for each spin, with U = 3 eV on Cu: Cu, majority 1.00 × 3, 0.99 × 2 and minority 1.00 × 4, 0.35.", "The electrons with a U may settle in several states, and this is the lowest that a search found in this cell.", "Whether the band gap is direct is left open, since the calculated cell, of 64 atoms, is nearly 32 copies of a smaller one, whose bands it folds together."]}, "run_times": {"relaxation_and_ground_state": ["The learned potential PET-MAD, first guess at the structure, which DFT may not use (32 atoms): 16 s on 4 vCPUs (Intel Xeon).", "r²SCAN+U single point, 7 runs (spin-polarised): from 20 s (32 atoms, 32 k-points) to 1.8 min (64 atoms, 90 k-points) on 4 vCPUs, summing to 6.5 min.", "r²SCAN+U single point, 7 runs (spin-polarised): from 10 s (32 atoms, 54 k-points, light settings) to 25 s (32 atoms, 160 k-points) on 16 vCPUs (AMD EPYC), summing to 1.8 min.", "r²SCAN+U search for the lowest filling of the orbitals, 2 runs (spin-polarised, light settings): 24 s (32 atoms, 8 k-points) and 78 s (64 atoms, 6 k-points) on 4 vCPUs (Intel Xeon).", "r²SCAN+U relaxation, 2 runs (spin-polarised): 32 s (32 atoms, 72 k-points, 8 steps) and 37 s (64 atoms, 3×3×3 k-mesh, 5 steps) on 16 vCPUs (AMD EPYC).", "r²SCAN+U single point (32 atoms, 32 k-points, light settings): 17 s on 4 vCPUs (AMD EPYC).", "r²SCAN+U single point, 3 runs (64 atoms, 16 k-points, spin-polarised, light settings): 13 to 15 s each on 16 vCPUs (AMD EPYC), summing to 41 s.", "r²SCAN+U single point with band energies, 2 runs (64 atoms, 90 k-points, spin-polarised): 78 s (bands at 28 k-points) and 94 s (bands at 47 k-points) on 16 vCPUs (AMD EPYC).", "Together these used 2.3 vCPU-hours."]}}